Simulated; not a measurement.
{"series": "HBr splitting across the bonds of hydrogenated amorphous silicon carbonitride (SiCN:H) with 39% H", "what_changes": "the bond", "about": "These values are gathered from the members' own records, and the series may have further members that aren't given here. A pair of members is compared in the methods that have both. The methods disagree on it if two put it in opposite orders, each by more than any stated margin, and it's otherwise too close to tell if one is within that margin. Signs are counted likewise. A percentage is null where the mean size is within the margin. Agreement between methods doesn't show that they're right.", "quantities": [{"quantity": "the lowest top over the free gas, in eV", "methods_and_checks": ["Plane-wave PAW DFT in VASP 6.6.1, at Γ, in periodic amorphous cells with no surface, which a learned potential quenched or annealed and DFT relaxed. The learned potential PET-MAD searched the bonds, and r²SCAN+rVV10 repeated a few. The other methods are single points at its structures. A molecule H–Y splits across a bond M–X, to give M–Y and X–H. It reacts, with no second one to help it, and energies have no zero-point term. A top is a path's highest saddle, and its barrier counts from the lowest minimum found before it, inside the film. A lowest value is among the few bonds that DFT repeated, and a typical one is a mean over about three near the potential's median. Energies over the free gas include the strain of making room in a cell of fixed volume, which a surface would spare, and which can outweigh the bonds' own energies in a dense film or for a large molecule. At a metal, Y usually ends among several cations, of which M is only one and needn't be the nearest, so a film's different bonds can give much the same products. In a silicate X may have no second Si, so that the reaction there cuts no bridge between two Si. These reactions missed our thin check against measurements: the lowest energies of reaction were about 1.1 eV (530%) too low, the measured ones lay between our lowest and typical ones, and one of three orders was wrong. In small molecules all four functionals put such tops about 0.2 eV (15%) under CCSD(T)'s, so their agreement doesn't bound the error. A typical value is also unsure by about 0.2 eV (11 to 27%), from the choice of bonds. In films with a metal, a harder search moved values by up to 0.4 eV (about half their size), and a large molecule's typical ones by far more."], "members": [{"member": "Si–C", "note": "Of the 6 bonds studied, the molecule splits at another bond first at 2.", "r²SCAN+rVV10": -0.2, "r²SCAN": 0.09, "rev-vdW-DF2": -0.19, "PBE0-D3(BJ)": -0.22}, {"member": "Si–CH₃", "note": "The path's stretches weren't all joined by saddles' own descents, so it may have a further hump.", "r²SCAN+rVV10": 0.42, "r²SCAN": 0.74, "rev-vdW-DF2": 0.43, "PBE0-D3(BJ)": 0.47}, {"member": "Si–H", "r²SCAN+rVV10": 0.32, "r²SCAN": 0.63, "rev-vdW-DF2": 0.32, "PBE0-D3(BJ)": 0.3}, {"member": "Si–N", "r²SCAN+rVV10": -0.12, "r²SCAN": 0.16, "rev-vdW-DF2": -0.13, "PBE0-D3(BJ)": -0.15}], "agreement": {"margin": 0.1, "all methods": {"on_each_member's_sign": {"agree": 2, "disagree": 1, "too_close_to_tell": 1}, "on_each_pair's_order": {"agree": 4, "disagree": 0, "too_close_to_tell": 2}}, "r²SCAN against r²SCAN+rVV10": {"on_each_member's_sign": {"agree": 2, "disagree": 1, "too_close_to_tell": 1}, "on_each_pair's_order": {"agree": 4, "disagree": 0, "too_close_to_tell": 2}, "mean_difference": 0.3, "mean_absolute_difference_as_percent_of_the_mean_size": 113.2, "mean_absolute_difference_in_changes_between_members_as_percent_of_their_mean_size": 6.1}, "rev-vdW-DF2 against r²SCAN+rVV10": {"on_each_member's_sign": {"agree": 4, "disagree": 0}, "on_each_pair's_order": {"agree": 4, "disagree": 0, "too_close_to_tell": 2}, "mean_difference": 0.0025, "mean_absolute_difference_as_percent_of_the_mean_size": 2.8, "mean_absolute_difference_in_changes_between_members_as_percent_of_their_mean_size": 3.0}, "PBE0-D3(BJ) against r²SCAN+rVV10": {"on_each_member's_sign": {"agree": 4, "disagree": 0}, "on_each_pair's_order": {"agree": 4, "disagree": 0, "too_close_to_tell": 2}, "mean_difference": -0.005, "mean_absolute_difference_as_percent_of_the_mean_size": 11.3, "mean_absolute_difference_in_changes_between_members_as_percent_of_their_mean_size": 10.4}}}, {"quantity": "the barrier at the bond with the lowest top, in eV", "methods_and_checks": ["Plane-wave PAW DFT in VASP 6.6.1, at Γ, in periodic amorphous cells with no surface, which a learned potential quenched or annealed and DFT relaxed. The learned potential PET-MAD searched the bonds, and r²SCAN+rVV10 repeated a few. The other methods are single points at its structures. A molecule H–Y splits across a bond M–X, to give M–Y and X–H. It reacts, with no second one to help it, and energies have no zero-point term. A top is a path's highest saddle, and its barrier counts from the lowest minimum found before it, inside the film. A lowest value is among the few bonds that DFT repeated, and a typical one is a mean over about three near the potential's median. Energies over the free gas include the strain of making room in a cell of fixed volume, which a surface would spare, and which can outweigh the bonds' own energies in a dense film or for a large molecule. At a metal, Y usually ends among several cations, of which M is only one and needn't be the nearest, so a film's different bonds can give much the same products. In a silicate X may have no second Si, so that the reaction there cuts no bridge between two Si. These reactions missed our thin check against measurements: the lowest energies of reaction were about 1.1 eV (530%) too low, the measured ones lay between our lowest and typical ones, and one of three orders was wrong. In small molecules all four functionals put such tops about 0.2 eV (15%) under CCSD(T)'s, so their agreement doesn't bound the error. A typical value is also unsure by about 0.2 eV (11 to 27%), from the choice of bonds. In films with a metal, a harder search moved values by up to 0.4 eV (about half their size), and a large molecule's typical ones by far more."], "members": [{"member": "Si–C", "note": "Of the 6 bonds studied, the molecule splits at another bond first at 2.", "r²SCAN+rVV10": 0.32, "r²SCAN": 0.34, "rev-vdW-DF2": 0.34, "PBE0-D3(BJ)": 0.33}, {"member": "Si–CH₃", "note": "The path's stretches weren't all joined by saddles' own descents, so it may have a further hump.", "r²SCAN+rVV10": 0.68, "r²SCAN": 0.69, "rev-vdW-DF2": 0.68, "PBE0-D3(BJ)": 0.77}, {"member": "Si–H", "r²SCAN+rVV10": 0.69, "r²SCAN": 0.71, "rev-vdW-DF2": 0.66, "PBE0-D3(BJ)": 0.72}, {"member": "Si–N", "r²SCAN+rVV10": 0.31, "r²SCAN": 0.33, "rev-vdW-DF2": 0.3, "PBE0-D3(BJ)": 0.32}], "agreement": {"margin": 0.1, "all methods": {"on_each_member's_sign": {"agree": 4, "disagree": 0}, "on_each_pair's_order": {"agree": 4, "disagree": 0, "too_close_to_tell": 2}}, "r²SCAN against r²SCAN+rVV10": {"on_each_member's_sign": {"agree": 4, "disagree": 0}, "on_each_pair's_order": {"agree": 4, "disagree": 0, "too_close_to_tell": 2}, "mean_difference": 0.0175, "mean_absolute_difference_as_percent_of_the_mean_size": 3.5, "mean_absolute_difference_in_changes_between_members_as_percent_of_their_mean_size": 2.0}, "rev-vdW-DF2 against r²SCAN+rVV10": {"on_each_member's_sign": {"agree": 4, "disagree": 0}, "on_each_pair's_order": {"agree": 4, "disagree": 0, "too_close_to_tell": 2}, "mean_difference": -0.005, "mean_absolute_difference_as_percent_of_the_mean_size": 3.0, "mean_absolute_difference_in_changes_between_members_as_percent_of_their_mean_size": 10.7}, "PBE0-D3(BJ) against r²SCAN+rVV10": {"on_each_member's_sign": {"agree": 4, "disagree": 0}, "on_each_pair's_order": {"agree": 4, "disagree": 0, "too_close_to_tell": 2}, "mean_difference": 0.035, "mean_absolute_difference_as_percent_of_the_mean_size": 7.0, "mean_absolute_difference_in_changes_between_members_as_percent_of_their_mean_size": 17.3}}}, {"quantity": "the lowest energy of reaction, in eV", "methods_and_checks": ["Plane-wave PAW DFT in VASP 6.6.1, at Γ, in periodic amorphous cells with no surface, which a learned potential quenched or annealed and DFT relaxed. The learned potential PET-MAD searched the bonds, and r²SCAN+rVV10 repeated a few. The other methods are single points at its structures. A molecule H–Y splits across a bond M–X, to give M–Y and X–H. It reacts, with no second one to help it, and energies have no zero-point term. A top is a path's highest saddle, and its barrier counts from the lowest minimum found before it, inside the film. A lowest value is among the few bonds that DFT repeated, and a typical one is a mean over about three near the potential's median. Energies over the free gas include the strain of making room in a cell of fixed volume, which a surface would spare, and which can outweigh the bonds' own energies in a dense film or for a large molecule. At a metal, Y usually ends among several cations, of which M is only one and needn't be the nearest, so a film's different bonds can give much the same products. In a silicate X may have no second Si, so that the reaction there cuts no bridge between two Si. These reactions missed our thin check against measurements: the lowest energies of reaction were about 1.1 eV (530%) too low, the measured ones lay between our lowest and typical ones, and one of three orders was wrong. In small molecules all four functionals put such tops about 0.2 eV (15%) under CCSD(T)'s, so their agreement doesn't bound the error. A typical value is also unsure by about 0.2 eV (11 to 27%), from the choice of bonds. In films with a metal, a harder search moved values by up to 0.4 eV (about half their size), and a large molecule's typical ones by far more."], "members": [{"member": "Si–C", "r²SCAN+rVV10": -2.04, "r²SCAN": -1.78, "rev-vdW-DF2": -1.9, "PBE0-D3(BJ)": -2.08}, {"member": "Si–CH₃", "r²SCAN+rVV10": -1.37, "r²SCAN": -1.33, "rev-vdW-DF2": -1.31, "PBE0-D3(BJ)": -1.39}, {"member": "Si–H", "r²SCAN+rVV10": -1.2, "r²SCAN": -0.96, "rev-vdW-DF2": -1.17, "PBE0-D3(BJ)": -1.2}, {"member": "Si–N", "r²SCAN+rVV10": -1.67, "r²SCAN": -1.38, "rev-vdW-DF2": -1.45, "PBE0-D3(BJ)": -1.72}], "agreement": {"margin": 0.1, "all methods": {"on_each_member's_sign": {"agree": 4, "disagree": 0}, "on_each_pair's_order": {"agree": 5, "disagree": 0, "too_close_to_tell": 1}}, "r²SCAN against r²SCAN+rVV10": {"on_each_member's_sign": {"agree": 4, "disagree": 0}, "on_each_pair's_order": {"agree": 5, "disagree": 0, "too_close_to_tell": 1}, "mean_difference": 0.208, "mean_absolute_difference_as_percent_of_the_mean_size": 13.2, "mean_absolute_difference_in_changes_between_members_as_percent_of_their_mean_size": 27.3}, "rev-vdW-DF2 against r²SCAN+rVV10": {"on_each_member's_sign": {"agree": 4, "disagree": 0}, "on_each_pair's_order": {"agree": 6, "disagree": 0}, "mean_difference": 0.113, "mean_absolute_difference_as_percent_of_the_mean_size": 7.2, "mean_absolute_difference_in_changes_between_members_as_percent_of_their_mean_size": 23.0}, "PBE0-D3(BJ) against r²SCAN+rVV10": {"on_each_member's_sign": {"agree": 4, "disagree": 0}, "on_each_pair's_order": {"agree": 6, "disagree": 0}, "mean_difference": -0.0275, "mean_absolute_difference_as_percent_of_the_mean_size": 1.8, "mean_absolute_difference_in_changes_between_members_as_percent_of_their_mean_size": 6.0}}}, {"quantity": "a typical top over the free gas, in eV", "methods_and_checks": ["Plane-wave PAW DFT in VASP 6.6.1, at Γ, in periodic amorphous cells with no surface, which a learned potential quenched or annealed and DFT relaxed. The learned potential PET-MAD searched the bonds, and r²SCAN+rVV10 repeated a few. The other methods are single points at its structures. A molecule H–Y splits across a bond M–X, to give M–Y and X–H. It reacts, with no second one to help it, and energies have no zero-point term. A top is a path's highest saddle, and its barrier counts from the lowest minimum found before it, inside the film. A lowest value is among the few bonds that DFT repeated, and a typical one is a mean over about three near the potential's median. Energies over the free gas include the strain of making room in a cell of fixed volume, which a surface would spare, and which can outweigh the bonds' own energies in a dense film or for a large molecule. At a metal, Y usually ends among several cations, of which M is only one and needn't be the nearest, so a film's different bonds can give much the same products. In a silicate X may have no second Si, so that the reaction there cuts no bridge between two Si. These reactions missed our thin check against measurements: the lowest energies of reaction were about 1.1 eV (530%) too low, the measured ones lay between our lowest and typical ones, and one of three orders was wrong. In small molecules all four functionals put such tops about 0.2 eV (15%) under CCSD(T)'s, so their agreement doesn't bound the error. A typical value is also unsure by about 0.2 eV (11 to 27%), from the choice of bonds. In films with a metal, a harder search moved values by up to 0.4 eV (about half their size), and a large molecule's typical ones by far more."], "members": [{"member": "Si–C", "note": "Of the 3 typical bonds studied, the molecule splits at another bond first at 2."}, {"member": "Si–CH₃", "note": "It's over 3 bonds. A doubt at one of them: The path's stretches weren't all joined by saddles' own descents, so it may have a further hump.", "r²SCAN+rVV10": 0.98, "r²SCAN": 1.32, "rev-vdW-DF2": 0.95, "PBE0-D3(BJ)": 1.0}, {"member": "Si–H", "note": "It's over 3 bonds.", "r²SCAN+rVV10": 0.87, "r²SCAN": 1.17, "rev-vdW-DF2": 0.78, "PBE0-D3(BJ)": 0.88}, {"member": "Si–N", "note": "It's over 3 bonds. The potential found a path of this reaction's own at only 5 of 24 random bonds.", "r²SCAN+rVV10": 0.5, "r²SCAN": 0.82, "rev-vdW-DF2": 0.44, "PBE0-D3(BJ)": 0.43}], "agreement": {"margin": 0.1, "all methods": {"on_each_member's_sign": {"agree": 3, "disagree": 0}, "on_each_pair's_order": {"agree": 3, "disagree": 0}}, "r²SCAN against r²SCAN+rVV10": {"on_each_member's_sign": {"agree": 3, "disagree": 0}, "on_each_pair's_order": {"agree": 3, "disagree": 0}, "mean_difference": 0.32, "mean_absolute_difference_as_percent_of_the_mean_size": 40.9, "mean_absolute_difference_in_changes_between_members_as_percent_of_their_mean_size": 8.3}, "rev-vdW-DF2 against r²SCAN+rVV10": {"on_each_member's_sign": {"agree": 3, "disagree": 0}, "on_each_pair's_order": {"agree": 3, "disagree": 0}, "mean_difference": -0.06, "mean_absolute_difference_as_percent_of_the_mean_size": 7.7, "mean_absolute_difference_in_changes_between_members_as_percent_of_their_mean_size": 12.5}, "PBE0-D3(BJ) against r²SCAN+rVV10": {"on_each_member's_sign": {"agree": 3, "disagree": 0}, "on_each_pair's_order": {"agree": 3, "disagree": 0}, "mean_difference": -0.0133, "mean_absolute_difference_as_percent_of_the_mean_size": 4.3, "mean_absolute_difference_in_changes_between_members_as_percent_of_their_mean_size": 18.8}}}, {"quantity": "a typical barrier, in eV", "methods_and_checks": ["Plane-wave PAW DFT in VASP 6.6.1, at Γ, in periodic amorphous cells with no surface, which a learned potential quenched or annealed and DFT relaxed. The learned potential PET-MAD searched the bonds, and r²SCAN+rVV10 repeated a few. The other methods are single points at its structures. A molecule H–Y splits across a bond M–X, to give M–Y and X–H. It reacts, with no second one to help it, and energies have no zero-point term. A top is a path's highest saddle, and its barrier counts from the lowest minimum found before it, inside the film. A lowest value is among the few bonds that DFT repeated, and a typical one is a mean over about three near the potential's median. Energies over the free gas include the strain of making room in a cell of fixed volume, which a surface would spare, and which can outweigh the bonds' own energies in a dense film or for a large molecule. At a metal, Y usually ends among several cations, of which M is only one and needn't be the nearest, so a film's different bonds can give much the same products. In a silicate X may have no second Si, so that the reaction there cuts no bridge between two Si. These reactions missed our thin check against measurements: the lowest energies of reaction were about 1.1 eV (530%) too low, the measured ones lay between our lowest and typical ones, and one of three orders was wrong. In small molecules all four functionals put such tops about 0.2 eV (15%) under CCSD(T)'s, so their agreement doesn't bound the error. A typical value is also unsure by about 0.2 eV (11 to 27%), from the choice of bonds. In films with a metal, a harder search moved values by up to 0.4 eV (about half their size), and a large molecule's typical ones by far more."], "members": [{"member": "Si–C", "note": "Of the 3 typical bonds studied, the molecule splits at another bond first at 2."}, {"member": "Si–CH₃", "note": "It's over 3 bonds. A doubt at one of them: The path's stretches weren't all joined by saddles' own descents, so it may have a further hump.", "r²SCAN+rVV10": 1.18, "r²SCAN": 1.19, "rev-vdW-DF2": 1.11, "PBE0-D3(BJ)": 1.26}, {"member": "Si–H", "note": "It's over 3 bonds.", "r²SCAN+rVV10": 1.34, "r²SCAN": 1.36, "rev-vdW-DF2": 1.26, "PBE0-D3(BJ)": 1.39}, {"member": "Si–N", "note": "It's over 3 bonds. The potential found a path of this reaction's own at only 5 of 24 random bonds. At 2 of them it counts from a minimum at which the reaction has already begun.", "r²SCAN+rVV10": 0.93, "r²SCAN": 0.95, "rev-vdW-DF2": 0.86, "PBE0-D3(BJ)": 0.94}], "agreement": {"margin": 0.1, "all methods": {"on_each_member's_sign": {"agree": 3, "disagree": 0}, "on_each_pair's_order": {"agree": 3, "disagree": 0}}, "r²SCAN against r²SCAN+rVV10": {"on_each_member's_sign": {"agree": 3, "disagree": 0}, "on_each_pair's_order": {"agree": 3, "disagree": 0}, "mean_difference": 0.0167, "mean_absolute_difference_as_percent_of_the_mean_size": 1.4, "mean_absolute_difference_in_changes_between_members_as_percent_of_their_mean_size": 2.4}, "rev-vdW-DF2 against r²SCAN+rVV10": {"on_each_member's_sign": {"agree": 3, "disagree": 0}, "on_each_pair's_order": {"agree": 3, "disagree": 0}, "mean_difference": -0.0733, "mean_absolute_difference_as_percent_of_the_mean_size": 6.4, "mean_absolute_difference_in_changes_between_members_as_percent_of_their_mean_size": 2.4}, "PBE0-D3(BJ) against r²SCAN+rVV10": {"on_each_member's_sign": {"agree": 3, "disagree": 0}, "on_each_pair's_order": {"agree": 3, "disagree": 0}, "mean_difference": 0.0467, "mean_absolute_difference_as_percent_of_the_mean_size": 4.1, "mean_absolute_difference_in_changes_between_members_as_percent_of_their_mean_size": 17.1}}}, {"quantity": "a typical energy of reaction, in eV", "methods_and_checks": ["Plane-wave PAW DFT in VASP 6.6.1, at Γ, in periodic amorphous cells with no surface, which a learned potential quenched or annealed and DFT relaxed. The learned potential PET-MAD searched the bonds, and r²SCAN+rVV10 repeated a few. The other methods are single points at its structures. A molecule H–Y splits across a bond M–X, to give M–Y and X–H. It reacts, with no second one to help it, and energies have no zero-point term. A top is a path's highest saddle, and its barrier counts from the lowest minimum found before it, inside the film. A lowest value is among the few bonds that DFT repeated, and a typical one is a mean over about three near the potential's median. Energies over the free gas include the strain of making room in a cell of fixed volume, which a surface would spare, and which can outweigh the bonds' own energies in a dense film or for a large molecule. At a metal, Y usually ends among several cations, of which M is only one and needn't be the nearest, so a film's different bonds can give much the same products. In a silicate X may have no second Si, so that the reaction there cuts no bridge between two Si. These reactions missed our thin check against measurements: the lowest energies of reaction were about 1.1 eV (530%) too low, the measured ones lay between our lowest and typical ones, and one of three orders was wrong. In small molecules all four functionals put such tops about 0.2 eV (15%) under CCSD(T)'s, so their agreement doesn't bound the error. A typical value is also unsure by about 0.2 eV (11 to 27%), from the choice of bonds. In films with a metal, a harder search moved values by up to 0.4 eV (about half their size), and a large molecule's typical ones by far more."], "members": [{"member": "Si–C", "note": "It's over 3 bonds. The potential found a path of this reaction's own at only 6 of 24 random bonds.", "r²SCAN+rVV10": 0.47, "r²SCAN": 0.8, "rev-vdW-DF2": 0.47, "PBE0-D3(BJ)": 0.33}, {"member": "Si–CH₃", "note": "It's over 3 bonds.", "r²SCAN+rVV10": -1.23, "r²SCAN": -1.19, "rev-vdW-DF2": -1.19, "PBE0-D3(BJ)": -1.24}, {"member": "Si–H", "note": "It's over 3 bonds.", "r²SCAN+rVV10": -0.79, "r²SCAN": -0.58, "rev-vdW-DF2": -0.78, "PBE0-D3(BJ)": -0.81}, {"member": "Si–N", "note": "It's over 3 bonds. The potential found a path of this reaction's own at only 5 of 24 random bonds.", "r²SCAN+rVV10": -0.31, "r²SCAN": -0.01, "rev-vdW-DF2": -0.23, "PBE0-D3(BJ)": -0.4}], "agreement": {"margin": 0.1, "all methods": {"on_each_member's_sign": {"agree": 3, "disagree": 0, "too_close_to_tell": 1}, "on_each_pair's_order": {"agree": 6, "disagree": 0}}, "r²SCAN against r²SCAN+rVV10": {"on_each_member's_sign": {"agree": 3, "disagree": 0, "too_close_to_tell": 1}, "on_each_pair's_order": {"agree": 6, "disagree": 0}, "mean_difference": 0.22, "mean_absolute_difference_as_percent_of_the_mean_size": 31.4, "mean_absolute_difference_in_changes_between_members_as_percent_of_their_mean_size": 17.2}, "rev-vdW-DF2 against r²SCAN+rVV10": {"on_each_member's_sign": {"agree": 4, "disagree": 0}, "on_each_pair's_order": {"agree": 6, "disagree": 0}, "mean_difference": 0.0325, "mean_absolute_difference_as_percent_of_the_mean_size": 4.6, "mean_absolute_difference_in_changes_between_members_as_percent_of_their_mean_size": 4.8}, "PBE0-D3(BJ) against r²SCAN+rVV10": {"on_each_member's_sign": {"agree": 4, "disagree": 0}, "on_each_pair's_order": {"agree": 6, "disagree": 0}, "mean_difference": -0.065, "mean_absolute_difference_as_percent_of_the_mean_size": 9.3, "mean_absolute_difference_in_changes_between_members_as_percent_of_their_mean_size": 8.2}}}]}